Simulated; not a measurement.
{"formula": "SrBi4Cu3O12", "space_group": "Im-3", "property": "magnetic ground state among collinear orders", "method": {"name": "r²SCAN", "program": "dft", "known_error": "On oxides and halides that come out as metals without a U in our tests, it told rightly whether a magnet has a net moment or is an antiferromagnet in 25 of 44, and gave moments to 32 of 38 that have no magnetic order. Its competing phases and elements may have used any of our builds. Put on one zero, their energies agreed within 0.13 meV per atom in nine of ten, but about one magnetic run in fifty ended in another state."}, "notes": ["The moments are spins alone, and a site's is that within a sphere whose radius is about 0.4 of its atom's shortest bond.", "The values with spin–orbit coupling rest on a further run, with no atom moved and the spins started along c. All the others leave it out.", "r²SCAN binds monovalent Cu in oxides too weakly against divalent Cu and the metal, by about 0.1 eV for each Cu atom in our test against measurement. So it makes Cu₂O unstable against CuO and Cu, though the real one is stable.", "Without a U, r²SCAN can turn an insulating oxide or halide with moments into a metal.", "r²SCAN can give a metal moments that are too large, or that the real one lacks, and can choose the wrong order."], "caution": "Some of these results are doubtful; see the notes after them.", "structure": {"cell": {"a": 8.117}, "sites": [["Sr", "2a", 0, 0, 0], ["Bi", "8c", 0.25, 0.25, 0.25], ["Cu", "6b", 0, 0.5, 0.5], ["O", "24g", 0, 0.158, 0.3193]], "relaxed_in": "r²SCAN", "starting_structure": "a calculated one from the Alexandria database"}, "values": {"magnetic_order": "antiferromagnetic", "kind_of_order_is_decided_in_this_method": true, "net_moment_μB_per_formula_unit": 0.0, "site_moments_μB": {"Cu": [0.5, -0.5], "O": [0.06, -0.06]}, "with_spin_orbit": {"sizes_of_spin_moments_μB": {"Cu": 0.49}}, "without_it_on_the_same_k_points": {"sizes_of_spin_moments_μB": {"Cu": 0.5}}, "list_of_orders": [{"order": "the ground state's order (spins opposed in all of the Cu–Cu pairs at 4.06 Å)", "energy_meV_per_magnetic_atom": -15.0}, {"order": "spins opposed in 1/3 of the Cu–Cu pairs at 4.06 Å", "energy_meV_per_magnetic_atom": -2.5}, {"order": "parallel spins", "energy_meV_per_magnetic_atom": 0}, {"order": "spins opposed in 2/3 of the Cu–Cu pairs at 4.06 Å", "energy_meV_per_magnetic_atom": 1.1}]}, "ground_state": {"method": "r²SCAN", "program": "dft", "energy_above_hull_meV_per_atom": 82}, "notes_on_the_results": {"notes": ["By their coarse meshes of k-points, the list's energies can be several meV off.", "Spins are opposed in all of the Cu–Cu pairs at 4.06 Å and in none at 5.74 Å. The spins form alternating (111) layers, 2.3 Å apart.", "This is the lowest state found from five collinear starts. The list's distances and energies, per Cu, are from rougher runs with fewer k-points, on the structure relaxed from parallel spins. With the full k-points, and relaxed only where that promised a gain, this state lies 19.5 meV per Cu below parallel spins. Relaxing this order promised next to no gain, so its structure is the one to which the parallel start relaxed. The list leaves out the state without moments, which lies at +76."]}}